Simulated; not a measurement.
{"formula": "Ba6SbI5", "space_group": "C2/m", "property": "Bader charges", "method": {"name": "r²SCAN+rVV10, with Bader's analysis of the density", "program": "our DFT code", "known_error": "In our tests on over 100 crystals, our DFT code's and VASP's mean charges of an element differed by 0.01 e in the median, and by about 0.3 e at most, in perchlorates, where our DFT code's match a calculation with all the electrons."}, "notes": ["A Bader charge is not an oxidation state: in a salt it's usually smaller, and in an alloy it also counts how the atoms share the space.", "Our own script averages the atoms' charges, and gives any maximum of the density on a bond between two like atoms of a non-metal or metalloid to those atoms.", "Electrons between the atoms, as in an electride, count as an atom's unless the density has a maximum there.", "The values leave out spin–orbit coupling."], "values": {"mean_charges_e": {"Ba": 1.2, "Sb": -2.03, "I": -1.04}, "mean_basin_volumes_Å3": {"Ba": 31.6, "Sb": 58.2, "I": 51.7}}, "structure": {"cell": {"a": 8.537, "b": 14.745, "c": 8.519, "beta": 109.32}, "sites": [["Ba", "4i", 0.2397, 0, 0.7544], ["Ba", "8j", 0.2409, 0.1615, 0.2402], ["Sb", "2a", 0, 0, 0], ["I", "2d", 0, 0.5, 0.5], ["I", "4g", 0, 0.3345, 0], ["I", "4h", 0, 0.1709, 0.5]], "relaxed_in": "r²SCAN+rVV10", "starting_structure": "a calculated one from the Alexandria database"}, "ground_state": {"method": "r²SCAN+rVV10", "program": "our DFT code", "energy_above_hull_meV_per_atom": 0, "magnetic_order": "none"}, "run_times": {"this_property": ["Our DFT code, r²SCAN+rVV10 single point with Bader charges (12 atoms, 192 k-points): 34 s on 16 vCPUs (Intel Xeon)."]}}